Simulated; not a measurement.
{"formula": "KTlCoCl4", "space_group": "P2_1/m", "property": "Bader charges", "method": {"name": "r²SCAN+U+rVV10 (U = 2.3 eV on Co), with Bader's analysis of the density", "program": "our DFT code", "known_error": "In our tests on over 100 crystals, our DFT code's and VASP's mean charges of an element differed by 0.01 e in the median, and by about 0.3 e at most, in perchlorates, where our DFT code's match a calculation with all the electrons."}, "notes": ["A Bader charge is not an oxidation state: in a salt it's usually smaller, and in an alloy it also counts how the atoms share the space.", "Our own script averages the atoms' charges, and gives any maximum of the density on a bond between two like atoms of a non-metal or metalloid to those atoms.", "The values leave out spin–orbit coupling.", "The remaining notes are on the crystal's structure and ground state.", "In our tests on five chlorides and bromides, the gap in r²SCAN with a U was up to 1.5 eV too narrow.", "r²SCAN+U+rVV10 can choose the wrong magnetic order, or give one to a crystal that really has none."], "structure": {"cell": {"a": 6.647, "b": 6.922, "c": 8.994, "beta": 110.65}, "sites": [["K", "2e", 0.1918, 0.25, 0.4139], ["Tl", "2e", 0.3188, 0.25, 0.969], ["Co", "2e", 0.7115, 0.25, 0.7827], ["Cl", "2e", 0.8835, 0.25, 0.0527], ["Cl", "2e", 0.9376, 0.25, 0.6447], ["Cl", "4f", 0.5133, 0.494, 0.2877]], "relaxed_in": "r²SCAN+U+rVV10 (U = 2.3 eV on Co)", "starting_structure": "a calculated one from the Alexandria database"}, "values": {"mean_charges_e": {"K": 0.88, "Tl": 0.75, "Co": 1.19, "Cl": -0.71}, "mean_basin_volumes_Å3": {"K": 21.7, "Tl": 29.7, "Co": 12.3, "Cl": 32.3}}, "ground_state": {"method": "r²SCAN+U+rVV10", "program": "our DFT code", "energy_above_hull_meV_per_atom": 16, "magnetic_order": "antiferromagnetic"}, "run_times": {"this_property": ["Our DFT code, r²SCAN+U+rVV10 single point with Bader charges (28 atoms, 48 k-points, spin-polarised): 85 s on 16 vCPUs (Intel Xeon)."]}}